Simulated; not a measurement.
{"property": "core-level binding energies and their shifts (XPS)", "surface": "Si(110), with one H on each top Si atom", "species": "Cl2 (chlorine), after a reaction on the surface. It is split into 2 × Cl (bonded to the surface's Si). Within the adsorbate 1 Cl–Cl bond opened. Within the slab 1 Si–Si and 1 Si–H bonds opened and 1 Si–H bond formed.", "structure_from": "r²SCAN+rVV10 in our DFT code relaxed it, after a search with a learned potential. That search was for the whole adsorbate and met this product on the way, so other products may lie lower, and the barrier to it wasn't calculated. In that functional it lies at -3.23 eV from the clean slab and the free adsorbate.", "series": ["Core levels of the products of the adsorption of chlorinating gases on Si(110), with one H on each top Si atom, changing the gas", "Core levels of the products of the adsorption of Cl2 on H-ended Si, changing the face"], "slab": "The slab was cut from the bulk crystal, with 5 atomic layers and an H-capped back. The lowest layer and its H are held. Here its cell has 60 Si, 24 H and 2 Cl in all, on 1.25 nm², which makes 0.80 of the added species per nm².", "definition": "A binding energy is the energy that takes one electron out of that atom's core shell, with the other electrons relaxed and the nuclei held, as in the main line of an X-ray photoelectron spectrum (XPS). It counts from the clean face's vacuum level, with the substrate's own lines held where they are on the clean face, as spectra are aligned in practice. A measured spectrum counts from the sample's Fermi level, and so lies several eV lower, so it's the distances between the lines here, the substrate's included, that compare with one. A shift is this line less the other, so that a positive one is a higher binding energy. Its initial-state part is the change in the depth of the shell's Kohn–Sham level without a hole, and its final-state part is the rest, which is negative where the hole is better screened. Satellites, multiplets and vibrations are left out.", "method": "Plane-wave PAW DFT in VASP 6.6.1, in r²SCAN, HSE06 and PBEsol, all on that one structure, with a cutoff of 450 eV, real-space projectors, Gaussian smearing of 0.05 eV, a shifted 2×2 mesh, and the Coulomb kernel cut off across the vacuum. The PAW files are Si_GW, H and Cl_GW. Each energy is the difference of two self-consistent total energies, with and without the hole (ΔSCF). The hole is spherical and has no spin, and the rest of the core is frozen. The runs have no spin. The electron leaves the slab. Our own classical correction turns the thin slab, with a hole in every cell, into a thick solid with one hole. It treats the hole as a charge in a layered dielectric (after Komsa and Pasquarello, Phys. Rev. Lett. 110, 095505, 2013), whose permittivity is the slab's own answer to a field in r²SCAN. With a hole the bands' fillings are held, with few or no empty bands, so VASP's warnings of too few bands and of their order are expected. The energy is minimised until a step gains under 3 meV, or for at most 16 steps (twice, if those still gain over 30), in PBEsol from the ground state's orbitals, and then in each other functional from the last one's. That aims at the state which grows out of the ground state, though where the hole pulls an empty level down, electrons can drift into it. HSE06 took one point of that mesh, plus r²SCAN's change from there to the whole mesh. Charges are Bader's, from critic2, and count the hole's own. They're only a rough guide to a shift, since a hole makes its atom's basin swell, and the border between two atoms of one element moves easily. So a species' gain of Bader electrons overstates what the hole draws from the slab, most of all where its atom is bonded to the surface. A bond here is a distance within about 0.4 Å of the sum of two covalent radii.", "scale": "The calculation gives only differences, so each functional is made to match one measured line of each element, which no shift depends on: Cl 2p3/2 at 207.39 eV in HCl gas (as given by Beach, 1985); Si 2p3/2 at 107.1 eV in SiH4 gas (our estimate from the 107.3 eV that Ozaki et al., 2016 give for Si 2p, which we take for the doublet's centre).", "known_errors": "Our lab check was on bare and ended faces of Si, Ge, diamond and SiC, small organic molecules on Si and Ge, and bare III–V faces. r²SCAN missed 31 measured shifts between two lines of one element in one sample by 0.12 eV on average, or 25% of their mean size (HSE06 by 0.12 eV and PBEsol by 0.14 eV), and by 0.6 at most, and had the right sign in 24 of the 25 of 0.2 eV or more. It missed 6 distances between lines of unlike elements by 0.17 eV on average, or 0.06% (HSE06 by 0.16 eV and PBEsol by 0.24 eV), and by 0.3 at most. In a change of those from one species or surface to another it missed by 0.23 eV, or 25% of the changes' mean size. That met our own marks. On the molecules by which we chose the PAW files, r²SCAN's shifts differed on average from those of all-electron PySCF, whose whole core relaxes, by 0.09 eV for Cl (3%; 7 molecules; 0.03 eV in the final-state part alone) and 0.18 eV for Si (7%; 6 molecules; 0.11 eV in the final-state part alone). In tests on a few insulators and semiconductors, a line moved by 0.03 eV on average and 0.16 at most with the holes twice as far apart, at the same coverage (21 holes, in PBEsol); by 0.03 eV on average and 0.10 at most with a thicker slab (9 holes, in PBEsol); by 0.01 eV on average and 0.08 at most with a finer k-mesh (15 holes, in PBEsol); by 0.03 eV on average and 0.13 at most with a cutoff of 600 eV and exact projectors (9 holes, in r²SCAN). No shift of a surface species from a free molecule was checked against measurements, and such a one also has the error of the face's vacuum level. The lines are for this coverage, and include the field of the species in the other cells. In three PBEsol tests outside metals, a quarter of the coverage moved a line by 0.14 to 0.37 eV, or 14 to 27% of the species' change to the vacuum level. A line also depends on its structure: bonds 0.02 Å shorter moved one molecule's Hf 4f by 0.22 eV.", "substrate": {"about": "Its own lines are of a hole on one atom near the clean slab's middle, which is only 4 Å under its outermost atoms, moved by their initial-state shifts to the mean of that element's atoms there.", "binding_energy_eV": {"Si 2p3/2": {"r²SCAN": 103.88, "HSE06": 103.96, "PBEsol": 104.03}}, "electronic_permittivity_in_the_slab's_middle_in_r²SCAN": 10.6, "change_of_the_vacuum_level_from_the_clean_face's_in_r²SCAN_eV": 0.36}, "lines": [{"line": "Cl 2p3/2", "atom": "Cl1", "which_is": "Cl, bonded to Si of the surface", "atoms_like_it_with_itself": 2, "bond_lengths_ang": {"surface Si": [2.08]}, "height_over_the_clean_face's_outermost_heavy_atom_ang": 2.9, "binding_energy_eV": {"r²SCAN": 203.93, "HSE06": 203.9, "PBEsol": 203.92}, "shifts": [{"from": "free Cl2's Cl bonded to Cl", "eV": {"r²SCAN": -3.99, "HSE06": -3.99, "PBEsol": -3.99}, "initial-state_part_in_r²SCAN_eV": -1.68, "final-state_part_in_r²SCAN_eV": -2.31}], "in_r²SCAN": {"bader_charge_without_and_with_the_hole_e": [-0.74, 0.0], "species'_gain_of_bader_electrons_with_the_hole": 0.22, "range_of_the_like_atoms'_initial-state_shifts_from_this_one_eV": [0.0, 0.16], "correction_for_the_hole's_images_already_included_eV": 2.67}}, {"line": "Si 2p3/2", "atom": "Si2", "which_is": "surface Si bonded to 2 Si, and to 2 Cl of the species", "atoms_like_it_with_itself": 1, "bond_lengths_ang": {"Si": [2.38, 2.38], "species Cl": [2.07, 2.08]}, "height_over_the_clean_face's_outermost_heavy_atom_ang": 1.2, "binding_energy_eV": {"r²SCAN": 106.01, "HSE06": 106.1, "PBEsol": 105.98}, "shifts": [{"from": "the substrate's own line", "eV": {"r²SCAN": 2.13, "HSE06": 2.14, "PBEsol": 1.95}, "initial-state_part_in_r²SCAN_eV": 1.52, "final-state_part_in_r²SCAN_eV": 0.61}], "in_r²SCAN": {"bader_charge_without_and_with_the_hole_e": [1.28, 0.38], "correction_for_the_hole's_images_already_included_eV": 2.43}}, {"line": "Si 2p3/2", "atom": "Si3", "which_is": "surface Si bonded to H and 3 Si", "atoms_like_it_with_itself": 1, "bond_lengths_ang": {"H": [1.49], "Si": [2.33, 2.35, 2.35]}, "height_over_the_clean_face's_outermost_heavy_atom_ang": -2.0, "binding_energy_eV": {"r²SCAN": 104.06, "HSE06": 104.12, "PBEsol": 104.14}, "shifts": [{"from": "the substrate's own line", "eV": {"r²SCAN": 0.17, "HSE06": 0.16, "PBEsol": 0.11}, "initial-state_part_in_r²SCAN_eV": -0.01, "final-state_part_in_r²SCAN_eV": 0.18}], "in_r²SCAN": {"bader_charge_without_and_with_the_hole_e": [0.55, -0.78], "correction_for_the_hole's_images_already_included_eV": 2.17}}], "agreement_of_the_functionals": {"shifts_whose_sign_they_agree_on": 3, "shifts_whose_sign_they_disagree_on": 0, "their_mean_span": "0.09 eV, or 4% of the shifts' mean size"}, "clean_face's_top_atoms'_binding_energies_in_r²SCAN_eV": ["Si bonded to H and 3 Si, 0.0 Å deep: 104.13", "Si bonded to 4 Si, 1.9 Å deep: 103.92"], "structure": {"about": "In Å, with z along the outward normal. The atoms with lines are numbered, and the rest of the species and the slab's nearest atoms follow.", "cell_ang": [[11.531, 0.0, 0.0], [0.0, 10.872, 0.0], [0.0, 0.0, 22.0]], "atoms": ["Cl1 0.00 0.00 0.00", "Si2 0.00 1.12 -1.75", "Si3 0.00 3.47 -4.95", "Cl 0.00 3.09 -1.09", "H 0.00 2.52 -3.79", "Si 0.00 2.08 -6.82", "Si -1.93 4.81 -4.85", "Si 1.93 4.81 -4.85", "Si 2.05 0.53 -2.80", "Si -2.05 0.53 -2.80", "H 0.00 -2.48 -1.74", "H 1.96 5.31 -1.72", "H 2.55 -0.52 -1.85", "H -1.96 5.31 -1.72", "H -2.55 -0.52 -1.85"]}, "run_times": ["the ground state of a slab in VASP, in PBEsol and then r²SCAN, with its answer to a field (86 atoms): 398 s on 16 vCPUs (AMD EPYC).", "the ground state of a slab in VASP, in PBEsol and then r²SCAN and then HSE06 (86 atoms): 344 s on 16 vCPUs (AMD EPYC).", "a core hole of a slab in VASP, in PBEsol and then r²SCAN, 3 runs (86 atoms): 313 to 355 s each on 16 vCPUs (AMD EPYC).", "a core hole of a slab in VASP, in PBEsol and then r²SCAN and then HSE06, 3 runs (86 atoms): 343 to 441 s each on 16 vCPUs (AMD EPYC)."]}